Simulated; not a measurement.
{"material": "amorphous Al₇₆Y₁₄Hf₁₀ oxynitride with 44% N", "family": "amorphous high-κ oxides", "design": {"base": "Al", "second": "Hf", "second_percent": 10, "third": "Y", "third_percent": 14, "fourth": null, "fourth_percent": 0, "nitrogen": 44}, "nominal_atomic_percent": {"Al": 33.47, "Hf": 4.4, "N": 24.62, "O": 31.34, "Y": 6.17}, "method": "One cell of this glass, which learned potentials quenched from the melt and DFT then relaxed. One cell's values scatter about the glass's. Springs kept the hot anions from pairing. So fast a quench leaves more disorder than a real glass has, and the composition may really crystallise or unmix. VASP then calculated the cells in r²SCAN+rVV10 at one k-point, without spin. A cell counts as relaxed if no force is over 0.15 eV/Å. A learned potential proposes how the ions follow a strain or a field, and directions in which it slides are pinned. That can leave one cell's modulus a fifth too high. The moduli are Voigt's averages, an upper bound. Neighbours are counted within 1.32 times the cation's usual distance to its three nearest anions, and their means are over the cations. The mean bond length averages each kind of bond's median. The formation energy is from the elements' crystals and molecules, whose runs had their own cutoff and k-meshes, with no correction. The electrons' responses are plain r²SCAN's. The spectrum is of independent electrons on a finer mesh, with the empty bands raised by HSE06's shift. Tauc's line is fitted where α is 30,000 to 200,000 per cm, and no gap is given where it ends well below the cells' lowest transitions. The index is at 633 nm, from ε∞ in a finite field, with that spectrum's dispersion.", "check_against_measurements": {"summary": "Against measurements on dense films and bulk glasses of oxides and oxynitrides, this method's mean error, and its root-mean-square error in a change, were: density 1% low and 5% (45 cases); Young's modulus 18% low and 21% (29 cases); index 1% high and 3% (34 cases); dielectric constant κ 3% low and 37% (76 cases); Tauc gap 13% low and 23% (31 cases, and 1 with no value). Over amorphous materials of all sorts, they were 1% high and 2% for 50 bond lengths, and 1% high and 13% for 53 coordination numbers. No formation energy or thermal conductivity was compared.", "properties": {"density": {"bar": "met", "least_change_taken_as_resolved": "12%"}, "Young's modulus": {"bar": "missed, with an error in a change of 21% (23% among films), against a bar of 11% and 64% for predicting no change", "least_change_taken_as_resolved": "26%"}, "refractive index": {"bar": "missed, with an error in a change of 4.1% among films, against a bar of 3.5% and 19% for predicting no change", "least_change_taken_as_resolved": "7%"}, "dielectric constant κ": {"bar": "missed, with an error in a change of 37% (45% among films), against a bar of 15% and 90% for predicting no change", "least_change_taken_as_resolved": "57%"}, "Tauc gap": {"bar": "missed, with an error in a change of 23%, against a bar of 9% and 39% for predicting no change", "least_change_taken_as_resolved": "26%"}, "mean bond length": {"bar": "missed, with an error in a change of 2.7% among films, against a bar of 2% and 22% for predicting no change", "least_change_taken_as_resolved": "4%"}, "mean coordination number": {"bar": "missed, with an error in a change of 13% (15% among films), against a bar of 10% and 69% for predicting no change", "least_change_taken_as_resolved": "17%"}}}, "atoms_in_the_cell": {"Al": 33, "Hf": 5, "N": 25, "O": 31, "Y": 6}, "density_g_per_cm3": 4.359, "youngs_modulus_gpa": 154.715, "mean_coordination": 4.523, "mean_bond_length_angstrom": 1.967, "formation_energy_ev_per_atom": -2.453, "static_dielectric_constant": 11.118, "refractive_index": 1.988, "tauc_gap_ev": 4.279, "bulk_modulus_gpa": 127.002, "shear_modulus_gpa": 59.645, "electronic_dielectric_constant": 3.821, "hse06_gap_between_levels_at_gamma_ev": 4.026, "failures": [], "structure_from_the_learned_potential": {"cubic_cell_side_angstrom": 10.642, "positions_angstrom": {"Al": [[2.433, 6.595, 0.981], [5.724, 1.619, 4.37], [8.182, 6.21, 6.524], [4.349, 0.384, 0.07], [5.563, 5.924, 8.14], [7.337, 10.215, 5.829], [2.726, 0.763, 3.434], [9.975, 8.879, 5.625], [2.593, 9.306, 1.209], [8.297, 2.604, 5.791], [8.695, 6.246, 9.48], [2.917, 4.736, 8.019], [3.836, 5.54, 5.416], [5.239, 2.803, 8.82], [4.982, 7.781, 10.441], [3.737, 2.496, 6.139], [9.815, 4.193, 7.376], [6.675, 8.262, 8.368], [1.549, 10.46, 7.521], [9.539, 8.74, 8.245], [4.105, 3.46, 3.023], [5.423, 10.276, 2.225], [6.549, 1.91, 1.359], [2.243, 8.245, 4.121], [0.741, 6.585, 9.505], [2.444, 1.863, 8.812], [7.49, 9.892, 10.463], [10.118, 8.592, 0.879], [6.31, 3.946, 6.272], [9.882, 5.852, 1.336], [2.993, 7.862, 8.654], [9.524, 0.931, 7.667], [0.729, 4.093, 10.029]], "Hf": [[4.639, 6.908, 2.939], [4.582, 4.273, 0.461], [10.427, 5.963, 4.257], [1.069, 3.42, 2.183], [0.023, 0.764, 10.627]], "N": [[4.033, 1.716, 9.572], [4.573, 4.583, 8.923], [3.616, 0.136, 1.888], [6.143, 0.26, 0.539], [4.323, 6.346, 0.814], [8.034, 4.141, 6.944], [2.97, 3.716, 1.538], [2.958, 4.16, 6.293], [6.774, 3.033, 4.791], [5.655, 3.385, 1.99], [1.291, 0.539, 9.173], [10.444, 10.004, 7.121], [8.445, 6.193, 4.708], [3.886, 2.077, 4.308], [9.769, 7.418, 2.211], [8.668, 9.715, 4.595], [0.947, 5.566, 0.508], [7.356, 6.511, 8.239], [0.129, 2.737, 0.396], [1.062, 1.633, 3.213], [10.099, 4.999, 8.967], [4.817, 7.578, 8.556], [3.67, 7.316, 4.927], [2.612, 7.824, 2.348], [9.925, 7.734, 9.754]], "O": [[2.045, 7.743, 10.202], [8.263, 2.324, 1.614], [9.103, 1.202, 9.37], [10.266, 2.474, 7.148], [6.66, 8.285, 10.391], [2.502, 1.398, 6.947], [8.979, 10.014, 0.834], [7.99, 9.52, 8.737], [3.919, 9.254, 10.522], [6.555, 8.834, 6.666], [9.799, 4.654, 2.626], [5.45, 5.49, 6.377], [8.436, 5.396, 0.38], [8.063, 1.027, 6.647], [5.677, 8.706, 2.911], [5.726, 0.18, 5.372], [2.076, 6.316, 8.24], [5.299, 2.633, 7.048], [6.444, 2.951, 10.11], [1.918, 3.554, 8.879], [6.505, 6.239, 2.728], [9.336, 7.648, 6.846], [10.621, 4.919, 6.006], [9.495, 2.469, 4.551], [2.694, 9.149, 7.5], [0.599, 7.881, 4.779], [0.85, 9.756, 1.051], [2.691, 9.94, 4.523], [6.467, 0.86, 2.969], [4.304, 5.023, 3.805], [1.336, 4.594, 3.837]], "Y": [[4.393, 9.126, 6.013], [8.561, 3.24, 10.238], [7.85, 7.872, 3.304], [9.349, 0.887, 3.178], [7.526, 4.36, 3.073], [0.98, 2.992, 5.315]]}}, "structure_relaxed_by_dft": {"cubic_cell_side_angstrom": 10.641, "positions_angstrom": {"Al": [[2.433, 6.584, 0.984], [5.72, 1.62, 4.362], [8.189, 6.207, 6.514], [4.341, 0.371, 0.068], [5.572, 5.921, 8.141], [7.333, 10.223, 5.83], [2.725, 0.758, 3.427], [9.97, 8.876, 5.625], [2.588, 9.288, 1.203], [8.292, 2.614, 5.79], [8.701, 6.252, 9.477], [2.921, 4.737, 8.017], [3.84, 5.538, 5.415], [5.247, 2.791, 8.82], [4.988, 7.767, 10.444], [3.736, 2.489, 6.136], [9.82, 4.198, 7.371], [6.673, 8.259, 8.373], [1.549, 10.456, 7.525], [9.532, 8.744, 8.245], [4.105, 3.463, 3.027], [5.414, 10.271, 2.226], [6.554, 1.904, 1.354], [2.24, 8.244, 4.125], [0.744, 6.583, 9.501], [2.436, 1.86, 8.813], [7.487, 9.888, 10.467], [10.122, 8.589, 0.885], [6.304, 3.942, 6.278], [9.886, 5.845, 1.334], [2.999, 7.868, 8.669], [9.518, 0.938, 7.667], [0.729, 4.093, 10.017]], "Hf": [[4.634, 6.898, 2.937], [4.583, 4.248, 0.456], [10.423, 5.977, 4.238], [1.072, 3.425, 2.182], [0.024, 0.76, 10.631]], "N": [[4.033, 1.715, 9.577], [4.584, 4.576, 8.922], [3.611, 0.128, 1.879], [6.135, 0.255, 0.537], [4.314, 6.333, 0.81], [8.036, 4.158, 6.929], [2.972, 3.706, 1.549], [2.965, 4.158, 6.29], [6.766, 3.035, 4.791], [5.654, 3.372, 1.992], [1.293, 0.531, 9.182], [10.438, 10.009, 7.122], [8.44, 6.21, 4.69], [3.88, 2.075, 4.299], [9.786, 7.408, 2.219], [8.667, 9.723, 4.595], [0.95, 5.556, 0.508], [7.362, 6.509, 8.236], [0.133, 2.734, 0.39], [1.063, 1.636, 3.22], [10.107, 5.009, 8.962], [4.822, 7.571, 8.559], [3.658, 7.311, 4.932], [2.611, 7.81, 2.354], [9.927, 7.739, 9.756]], "O": [[2.042, 7.742, 10.212], [8.265, 2.321, 1.615], [9.104, 1.194, 9.374], [10.262, 2.481, 7.153], [6.663, 8.282, 10.394], [2.499, 1.394, 6.95], [8.976, 10.006, 0.84], [7.988, 9.518, 8.743], [3.92, 9.24, 10.516], [6.547, 8.849, 6.68], [9.804, 4.653, 2.624], [5.453, 5.492, 6.376], [8.442, 5.394, 0.375], [8.059, 1.035, 6.647], [5.651, 8.709, 2.941], [5.723, 0.187, 5.369], [2.093, 6.314, 8.255], [5.294, 2.624, 7.051], [6.441, 2.957, 10.12], [1.928, 3.553, 8.881], [6.507, 6.246, 2.693], [9.334, 7.652, 6.846], [10.603, 4.933, 5.994], [9.485, 2.483, 4.546], [2.692, 9.144, 7.506], [0.592, 7.889, 4.777], [0.853, 9.752, 1.057], [2.684, 9.941, 4.519], [6.46, 0.863, 2.959], [4.32, 5.019, 3.811], [1.348, 4.617, 3.83]], "Y": [[4.388, 9.137, 6.012], [8.569, 3.238, 10.239], [7.842, 7.88, 3.281], [9.343, 0.894, 3.172], [7.528, 4.366, 3.068], [0.978, 3.009, 5.309]]}}, "run_times": ["melt and quench on the learned potential PET-MAD-S 1.6 (with VASP's single points, to correct its pressure), 6 runs (100 to 102 atoms): 5,158 to 8,869 s each on 4 vCPUs (AMD EPYC).", "r²SCAN+rVV10 relaxation in VASP, 6 runs (100 to 102 atoms): 303 to 722 s each on 16 vCPUs (AMD EPYC).", "r²SCAN response to a field in VASP, 4 runs (100 to 102 atoms): 1,136 to 1,434 s each on 16 vCPUs (AMD EPYC).", "r²SCAN+rVV10 force constants in VASP, 4 runs (100 to 102 atoms): 553 to 801 s each on 16 vCPUs (AMD EPYC).", "r²SCAN+rVV10 elastic constants in VASP, 6 runs (100 to 102 atoms): 709 to 1,452 s each on 16 vCPUs (AMD EPYC, Intel Xeon).", "HSE06 levels in VASP, 4 runs (100 to 102 atoms): 107 to 227 s each on 16 vCPUs (AMD EPYC, Intel Xeon).", "r²SCAN optical spectrum in VASP, 4 runs (100 to 102 atoms): 586 to 625 s each on 16 vCPUs (AMD EPYC)."]}